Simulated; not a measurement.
{"material": "amorphous Sb₁₁Ge₁₀Se₇₉", "nominal_atomic_percent": {"Ge": 10.0, "Sb": 11.0, "Se": 79.0}, "how_its_cells_were_made": "A learned potential (a NEP) cooled 6 melts of about 100 atoms (starting temperature 1200 K) at 0.7 K/ps, under 0.3 GPa, and another, PET-MAD, annealed them. VASP, in r²SCAN+rVV10 without spin, then relaxed each glass's atoms and volume at 0 K. The melts were cooled under a load, which was chosen to bring six trial glasses near their measured densities. So fast a quench leaves more disorder than a real glass has, and the composition may really crystallise or unmix.", "cell": "Number 6 of 6. One cell's values scatter about the glass's.", "atoms_in_the_cell": {"Ge": 10, "Sb": 12, "Se": 81}, "structure": {"method": "A learned potential's quench, last relaxed in r²SCAN+rVV10 by our DFT code.", "cubic_cell_side_angstrom": 14.662, "positions_angstrom": {"Ge": [[10.39, 7.45, 10.74], [9.69, 1.97, 4.06], [1.61, 12.45, 13.73], [11.75, 4.96, 3.76], [0.23, 6.29, 3.04], [9.62, 10.42, 5.49], [3.83, 14.55, 7.66], [4.66, 3.41, 13.07], [5.87, 8.36, 0.37], [14.41, 11.11, 10.95]], "Sb": [[9.63, 5.58, 13.4], [2.83, 11.28, 9.58], [1.07, 0.06, 5.92], [1.44, 7.62, 9.31], [9.06, 5.47, 6.55], [10.29, 12.76, 2.59], [3.4, 3.81, 10.0], [11.67, 8.65, 3.39], [6.09, 0.71, 11.17], [9.9, 1.64, 0.49], [5.98, 3.67, 6.68], [11.7, 9.78, 8.78]], "Se": [[8.81, 12.61, 10.56], [12.46, 11.81, 3.86], [14.46, 4.62, 8.04], [0.24, 3.39, 9.99], [5.73, 4.25, 11.15], [12.25, 13.62, 9.61], [6.08, 0.12, 2.68], [3.28, 14.06, 14.27], [0.14, 4.85, 11.85], [7.4, 10.68, 6.39], [12.75, 3.65, 2.07], [5.12, 12.74, 13.63], [12.01, 9.54, 0.91], [0.35, 10.93, 8.66], [11.35, 0.66, 3.0], [5.1, 5.93, 7.86], [13.63, 5.65, 1.11], [11.22, 7.61, 12.94], [9.31, 9.32, 9.76], [7.44, 10.16, 0.26], [3.7, 8.85, 9.02], [4.05, 7.59, 3.56], [2.8, 10.45, 13.14], [8.14, 3.56, 8.08], [2.23, 5.04, 3.51], [8.21, 9.79, 12.7], [2.89, 2.2, 12.0], [7.2, 5.08, 4.82], [7.06, 7.23, 7.96], [3.73, 5.15, 14.46], [3.76, 0.68, 5.48], [2.36, 11.69, 3.32], [8.51, 2.96, 2.27], [10.14, 6.47, 3.01], [12.81, 3.48, 13.04], [1.67, 2.82, 2.98], [0.5, 8.66, 2.73], [7.51, 13.94, 4.4], [8.21, 1.08, 5.71], [9.33, 9.88, 3.17], [12.19, 10.72, 11.38], [10.94, 3.5, 5.47], [5.33, 7.7, 12.79], [10.21, 12.79, 8.69], [0.92, 9.36, 12.18], [8.12, 2.73, 13.31], [4.67, 11.55, 4.07], [12.2, 7.18, 9.25], [1.79, 5.75, 7.43], [5.79, 0.91, 8.55], [5.24, 12.9, 11.28], [8.58, 5.93, 11.05], [7.02, 6.44, 1.21], [8.64, 0.19, 11.25], [13.46, 6.08, 4.96], [14.57, 12.12, 0.73], [0.15, 2.14, 4.67], [0.6, 13.21, 11.71], [6.91, 8.45, 5.87], [6.12, 9.62, 11.67], [5.11, 5.11, 1.67], [12.43, 1.03, 8.54], [0.38, 1.1, 14.41], [12.95, 0.48, 6.34], [5.72, 12.48, 2.25], [1.32, 9.02, 5.68], [14.39, 14.39, 1.52], [3.67, 8.75, 5.59], [8.66, 14.0, 0.35], [4.17, 12.16, 7.59], [10.68, 12.78, 0.01], [14.24, 8.83, 0.54], [10.83, 3.82, 11.8], [6.09, 2.05, 14.39], [3.83, 8.82, 1.52], [2.42, 6.01, 11.23], [1.22, 11.42, 5.3], [10.71, 8.58, 6.36], [1.67, 0.41, 8.51], [11.02, 12.41, 5.67], [13.43, 1.18, 12.69]]}}, "density": {"method": "The volume that VASP's r²SCAN+rVV10 gave after the learned potential's quench.", "known_error": "It was about 4% under the measured density in 32 chalcogenide glasses and films.", "g_per_cm3": 4.52}, "thermal_conductivity": {"method": "Calculated by the harmonic theory of Allen and Feldman, in r²SCAN+rVV10 without spin, by our plane-wave PAW DFT code. That relaxed the cell's atoms again at its volume, to 0.003 eV/Å, and found its force constants by perturbation theory, at 300 eV and Γ. They were interpolated to 4×4×4 wavevectors, with the long-ranged forces of the Born charges. A mode's diffusivity sums its couplings to the others by the heat flux, and we gave that sum's delta function a Gaussian's standard deviation of 0.35 meV, which is four spacings of the lower half of the modes. The modes have Bose–Einstein statistics, and the structure is frozen at every temperature. Anharmonicity, the long free paths of sound waves, any electrons' heat and a film's interfaces are left out.", "known_error": "It usually reads low, and it failed its check on changes. For about 35 chalcogenide glasses and films at room temperature, it gave a median of about 0.75 of the measured value, and 0.6 to 1.15 for eight in ten. Most bulk selenides read about 0.7, as did Ge₂Sb₂Te₅, the best-measured film, while one laboratory's films and two Te-rich glasses mostly read high. It followed the changes among bulk Ge–Ga–Se glasses, but among like tellurides it did worse than assuming none. Other temperatures are unchecked, and many such glasses soften or crystallise below 600 K.", "at_300_k_w_per_m_k": 0.128, "along_x_y_and_z_at_300_k_w_per_m_k": [0.118, 0.151, 0.114], "by_temperature_w_per_m_k": {"100 K": 0.118, "150 K": 0.124, "200 K": 0.126, "250 K": 0.127, "300 K": 0.128, "400 K": 0.128, "500 K": 0.129, "600 K": 0.129}}, "dielectric_response": {"method": "Perturbation theory in r²SCAN+rVV10 by our DFT code, on one shifted k-point, with the ions' part from the harmonic modes at Γ. One soft mode can dominate that part in a cell.", "known_error": "These weren't checked against measurements, and defect levels in a quenched cell's gap can inflate them. In 99 chalcogenide cells the electronic constant was a median 6% above that of a method in VASP, and the static one 9%.", "electronic_dielectric_constant": 7.96, "static_dielectric_constant": 13.9, "mean_born_charges_e": {"Ge": 2.32, "Sb": 3.06, "Se": -0.74}}, "run_times": ["r²SCAN+rVV10 relaxation, perturbation theory with a field and Allen–Feldman sums in our DFT code (103 atoms): 1,323 s on 16 vCPUs (AMD EPYC)."]}